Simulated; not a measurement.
{"formula": "C14H20O3", "space_group": "P-1", "property": "spin–orbit splittings at the band edges", "method": {"name": "r²SCAN with spin–orbit coupling", "program": "dft", "known_error": "In our tests on 11 semiconductors with no atom heavier than tellurium, r²SCAN's split-off energies were typically 5% under the measured ones (in Carrier and Wei, arXiv:cond-mat/0403409), while its gaps are usually too narrow, and its spin splittings have had only one test against measurement (Sakano et al., arXiv:1205.3005)."}, "notes": ["The bands, and so the gap, were made self-consistent with spin–orbit coupling, with no atom moved.", "The crystal has an inversion, which with time reversal keeps every level twofold, so no band's spins are split.", "Coordinates of k are in the reciprocal axes of the conventional cell.", "The remaining notes are on the crystal's structure and ground state.", "In a crystal of molecules, the gap in r²SCAN+rVV10 was typically 35 to 45% narrower than by G₀W₀ in our tests."], "caution": "The crystal's structure or ground state is in some doubt; see the notes after the results.", "structure": {"cell": {"a": 7.052, "b": 10.132, "c": 9.792, "alpha": 108.56, "beta": 106.35, "gamma": 102.72}, "sites": [["C", "2i", -0.0136, 0.0499, 0.2687], ["C", "2i", 0.0943, 0.4514, 0.6992], ["C", "2i", 0.0975, 0.6623, 0.3191], ["C", "2i", 0.2201, 0.1333, 0.3658], ["C", "2i", 0.2299, 0.3746, 0.6238], ["C", "2i", 0.2422, 0.5607, 0.864], ["C", "2i", 0.2602, 0.7241, 0.921], ["C", "2i", 0.2739, 0.14, 0.5308], ["C", "2i", 0.2782, 0.2934, 0.383], ["C", "2i", 0.3494, 0.0572, 0.2889], ["C", "2i", 0.3817, 0.2897, 0.0104], ["C", "2i", 0.4529, 0.4696, 0.733], ["C", "2i", 0.4567, 0.5704, 0.8613], ["C", "2i", 0.4846, 0.8017, 0.0467], ["H", "2i", 0.0514, 0.9552, 0.8496], ["H", "2i", 0.0567, 0.0631, 0.7385], ["H", "2i", 0.1097, 0.8954, 0.6808], ["H", "2i", 0.0375, 0.5109, 0.6295], ["H", "2i", 0.1412, 0.7471, 0.9671], ["H", "2i", 0.1964, 0.7403, 0.4419], ["H", "2i", 0.2155, 0.52, 0.9507], ["H", "2i", 0.2173, 0.0298, 0.5292], ["H", "2i", 0.246, 0.7588, 0.8244], ["H", "2i", 0.222, 0.2992, 0.2699], ["H", "2i", 0.3104, 0.9423, 0.2763], ["H", "2i", 0.2759, 0.2336, 0.0531], ["H", "2i", 0.3165, 0.0556, 0.1721], ["H", "2i", 0.2827, 0.3088, 0.9157], ["H", "2i", 0.4449, 0.1875, 0.5962], ["H", "2i", 0.4498, 0.3483, 0.4362], ["H", "2i", 0.4123, 0.5406, 0.2956], ["H", "2i", 0.4813, 0.7974, 0.156], ["H", "2i", 0.5183, 0.1136, 0.3557], ["H", "2i", 0.4512, 0.082, 0.9317], ["O", "2i", 0.1724, 0.2259, 0.6114], ["O", "2i", 0.1811, 0.3746, 0.4727], ["O", "2i", 0.1498, 0.6724, 0.2143]], "relaxed_in": "r²SCAN+rVV10", "starting_structure": "a measured one from the Crystallography Open Database"}, "values": {"r²SCAN_gap_without_the_coupling_eV": 3.97, "r²SCAN_gap_with_the_coupling_eV": 3.97, "valence_top_at": "zone-boundary point k = (0, 0.5, −0.5)", "conduction_bottom_at": "near k = (0.06, 0.22, −0.29)", "valence_spin_splitting_meV": 0, "valence_spin_splitting_coefficient_α_eV_Å": 0, "conduction_spin_splitting_meV": 0, "conduction_spin_splitting_coefficient_α_eV_Å": 0}, "ground_state": {"method": "r²SCAN+rVV10", "program": "dft", "energy_above_hull_meV_per_atom": 174, "magnetic_order": "none"}, "notes_on_the_results": {"notes": ["Without the coupling, neither edge is a threefold level that lies clear of the other bands, so no split-off energy is given.", "The remaining notes are on the crystal's structure and ground state.", "The crystal's relaxation moved far from the starting structure.", "Its volume ends 13% smaller and its cell's a ends 8% shorter than in the measured structure from which it began. The calculation leaves out thermal and zero-point expansion."]}, "run_times": {"this_property": ["r²SCAN single point, 2 runs (74 atoms): 5 s (24 k-points) and 28 s (80 k-points) on 16 vCPUs.", "r²SCAN single point with band energies, 2 runs (74 atoms, 24 k-points): 19 s (bands at 15 k-points) and 24 s (bands at 76 k-points) on 16 vCPUs.", "r²SCAN+SOC single point with band energies (74 atoms, 24 k-points, with a search for the band edges over many further k-points): 43 s on 16 vCPUs (Intel Xeon).", "Together these used 32 vCPU-minutes."]}}